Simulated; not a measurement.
{"formula": "KAcCoO4", "space_group": "P2_1/m", "property": "magnetic ground state among collinear orders", "method": {"name": "r²SCAN+U (U = 2.3 eV on Co)", "program": "dft", "known_error": "On oxides and halides with a U in our tests, it told rightly whether a magnet has a net moment or is an antiferromagnet in 158 of 184, missed measured ordered moments by 0.3 μB on average, and gave an order to 10 of 11 that really have none."}, "notes": ["The moments are spins alone, and a site's is that within a sphere whose radius is about 0.4 of its atom's shortest bond.", "A label such as O1 counts that element's sites, in the structure's order.", "The values with spin–orbit coupling rest on a further run, with no atom moved and the spins started along c. All the others leave it out.", "In our tests on oxides, the gap in r²SCAN with a U missed measured ones by 0.5 eV on average, and was about as often too wide as too narrow."], "caution": "Some of these results are doubtful; see the notes after them.", "structure": {"cell": {"a": 6.341, "b": 5.716, "c": 7.92, "beta": 88.31}, "sites": [["K", "2e", 0.0945, 0.25, 0.3637], ["Co", "2e", 0.7985, 0.25, 0.8438], ["Ac", "2e", 0.293, 0.25, 0.9201], ["O", "2e", 0.9073, 0.25, 0.0504], ["O", "2e", 1.0175, 0.25, 0.6968], ["O", "4f", 0.3784, 0.5064, 0.1661]], "relaxed_in": "r²SCAN+U (U = 2.3 eV on Co)", "starting_structure": "a calculated one from the Alexandria database"}, "values": {"magnetic_order": "antiferromagnetic", "kind_of_order_is_decided_in_this_method": true, "net_moment_μB_per_formula_unit": 0.0, "site_moments_μB": {"Co": [2.95, -2.95], "O1": [0.43, -0.43], "O2": [0.37, -0.37], "O3": [0.35, -0.35]}, "with_spin_orbit": {"sizes_of_spin_moments_μB": {"Co": 2.95, "O": 0.37}}, "without_it_on_the_same_k_points": {"sizes_of_spin_moments_μB": {"Co": 2.95, "O": 0.37}}, "list_of_orders": [{"order": "the ground state's order (spins opposed in half of the Co–Co pairs at 4.60 Å, half at 5.30 Å, none at 6.34 Å and half at 6.60 Å)", "energy_meV_per_magnetic_atom": -5.8}, {"order": "spins opposed in half of the Co–Co pairs at 4.60 Å, half at 5.30 Å, all at 6.34 Å and half at 6.60 Å", "energy_meV_per_magnetic_atom": -5.1}, {"order": "spins opposed in none of the Co–Co pairs at 4.60 Å, none at 5.30 Å, none at 6.34 Å and all at 6.60 Å", "energy_meV_per_magnetic_atom": -0.4}, {"order": "spins opposed in none of the Co–Co pairs at 4.60 Å, all at 5.30 Å, all at 6.34 Å and all at 6.60 Å", "energy_meV_per_magnetic_atom": -0.3}, {"order": "parallel spins", "energy_meV_per_magnetic_atom": 0}, {"order": "spins opposed in all of the Co–Co pairs at 4.60 Å, all at 5.30 Å, none at 6.34 Å and none at 6.60 Å", "energy_meV_per_magnetic_atom": 6.1}]}, "ground_state": {"method": "r²SCAN+U", "program": "dft", "energy_above_hull_meV_per_atom": 103}, "notes_on_the_results": {"notes": ["By their coarse meshes of k-points, the list's energies can be several meV off.", "Spins are opposed in half of the Co–Co pairs at 4.60 Å and in half at 5.30 Å. The spins form alternating (012) layers, 3.3 Å apart.", "This is the lowest state found from 11 collinear starts. The list's distances and energies, per Co, are from rougher runs with fewer k-points, on the structure relaxed from parallel spins. With the full k-points, and relaxed only where that promised a gain, this state lies 5.8 meV per Co below parallel spins. Relaxing this order promised next to no gain, so its structure is the one to which the parallel start relaxed. The list leaves out further states, from +0.1 up."]}}